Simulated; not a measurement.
{"formula": "HfZrBiAs", "space_group": "P6_3mc", "property": "Bader charges", "method": {"name": "r²SCAN, with Bader's analysis of the density", "program": "our DFT code", "known_error": "In our tests on over 100 crystals, our DFT code's and VASP's mean charges of an element differed by 0.01 e in the median, and by about 0.3 e at most, in perchlorates, where our DFT code's match a calculation with all the electrons."}, "notes": ["A Bader charge is not an oxidation state: in a salt it's usually smaller, and in an alloy it also counts how the atoms share the space.", "Our own script averages the atoms' charges, and gives any maximum of the density on a bond between two like atoms of a non-metal or metalloid to those atoms.", "Electrons between the atoms, as in an electride, count as an atom's unless the density has a maximum there.", "The values leave out spin–orbit coupling."], "structure": {"cell": {"a": 3.952, "c": 13.466}, "sites": [["Hf", "2b", "1/3", "2/3", 0], ["Zr", "2b", "1/3", "2/3", 0.2933], ["Bi", "2b", "1/3", "2/3", 0.6453], ["As", "2a", 0, 0, 0.399]], "relaxed_in": "r²SCAN", "starting_structure": "a calculated one from the Open Quantum Materials Database"}, "values": {"mean_charges_e": {"Hf": 1.57, "Zr": 1.5, "Bi": -1.23, "As": -1.85}, "mean_basin_volumes_Å3": {"Hf": 15.4, "Zr": 15.7, "Bi": 33.7, "As": 26.3}}, "ground_state": {"method": "r²SCAN", "program": "our DFT code", "energy_above_hull_meV_per_atom": 0, "magnetic_order": "none"}, "run_times": {"this_property": ["Our DFT code, r²SCAN single point with Bader charges (8 atoms, 676 k-points): 56 s on 4 vCPUs (Intel Xeon)."]}}